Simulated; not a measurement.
{"formula": "Cr(C3H6O)2(SCN)2", "space_group": "P-1", "property": "magnetic ordering temperature, exchange couplings and magnons", "method": {"name": "r²SCAN+rVV10 fit to collinear orders' energies, with a classical Monte Carlo", "program": "The DFT code and UppASD 6.0.2", "known_error": "On insulators in our tests, it came within a quarter of the measured ordering temperature for 8 of 17, and was mostly too high."}, "notes": ["These values belong to the calculated collinear order, which may well not be the real one, and another order would have others.", "The couplings are from the energies of collinear orders, with the relaxed crystal held. 14 runs were made, in cells of up to 54 atoms. The k-meshes have 16 to 18 points.", "They are fitted to E = −Σ J e·e over pairs of unit vectors, so a positive J favours parallel spins. There are 7 couplings, out to 9.2 Å, which take in those of longer bonds. They have as many terms as there are energies, so nothing tests the fit.", "The model leaves out anisotropy, which can hold a collinear order against a small gain.", "The Curie–Weiss temperature is much rougher than an ordering temperature, and can have the wrong sign where couplings compete.", "A coupling's neighbours are the number of such pairs that an atom of its first site has, on average.", "With the same couplings, quantum spins S would have mean-field and Curie–Weiss temperatures (S + 1)/S times as large as these classical ones.", "For Cr, Mn, Fe and Ni, r²SCAN's couplings are about 1.2 to 2.2 times too strong (judging by Alaei et al., arXiv:2504.15764). Classical spins order too low, which partly hides that in the temperature.", "The remaining notes are on the crystal's structure and ground state.", "Without a U, the gap in r²SCAN+rVV10 of a compound with moments on an open d shell can be several times too narrow.", "r²SCAN+rVV10 can choose the wrong magnetic order, or give one to a crystal that really has none."], "caution": "Some of these results are doubtful; see the notes after them.", "structure": {"cell": {"a": 5.668, "b": 7.584, "c": 7.703, "alpha": 108.22, "beta": 99.58, "gamma": 99.09}, "sites": [["N", "2i", 0.2231, 0.8438, 0.8849], ["H", "2i", 0.0457, 0.7885, 0.5381], ["H", "2i", 0.1009, 0.5748, 0.3979], ["H", "2i", 0.1878, 0.3624, 0.6604], ["H", "2i", 0.3952, 0.6743, 0.1768], ["H", "2i", 0.463, 0.9256, 0.2437], ["H", "2i", 0.4827, 0.8093, 0.4163], ["Cr", "1a", 0, 0, 0], ["C", "2i", -0.0098, 0.3099, 0.6072], ["C", "2i", 0.1182, 0.7961, 0.2814], ["C", "2i", 0.3823, 0.8071, 0.2814], ["C", "2i", 0.3845, 0.7791, 0.8318], ["O", "2i", 0.0139, 0.1295, 0.8056], ["S", "2i", 0.3899, 0.3033, 0.2406]], "relaxed_in": "r²SCAN+rVV10", "starting_structure": "a measured one from the Crystallography Open Database"}, "values": {"neel_temperature_K": null, "mean_field_temperature_K": 172, "curie_weiss_temperature_K": -174, "model_keeps_the_order": false, "magnon_bandwidth_meV": null, "mean_spins_with_what_they_induce_μB": {"Cr": 4.0}, "chief_couplings": [{"pair": "Cr–Cr", "distance_Å": 5.67, "neighbours": 2, "spins": "opposed", "J_meV": -22.2}, {"pair": "Cr–Cr", "distance_Å": 7.58, "neighbours": 2, "spins": "parallel", "J_meV": -0.02}, {"pair": "Cr–Cr", "distance_Å": 7.7, "neighbours": 2, "spins": "parallel", "J_meV": 0.01}, {"pair": "Cr–Cr", "distance_Å": 8.72, "neighbours": 2, "spins": "opposed", "J_meV": -0.05}, {"pair": "Cr–Cr", "distance_Å": 8.77, "neighbours": 2, "spins": "opposed", "J_meV": -0.01}, {"pair": "Cr–Cr", "distance_Å": 8.96, "neighbours": 2, "spins": "parallel", "J_meV": -0.16}, {"pair": "Cr–Cr", "distance_Å": 9.18, "neighbours": 2, "spins": "opposed", "J_meV": -0.12}]}, "ground_state": {"method": "r²SCAN+rVV10", "program": "dft", "energy_above_hull_meV_per_atom": 218, "magnetic_order": "antiferromagnetic"}, "notes_on_the_results": {"notes": ["All of one atom's couplings add up to: Cr +44.4 meV. In such a sum each counts as positive where it favours this order. In the model, parallel spins lie 45 meV per spin above this order, with the structure held.", "Cooled in UppASD, the model ends in a spiral or canted state, 0.04 meV per spin below this order. That gain is 0.2% of the cooled state's energy. In that state the Cr–Cr pairs at 8.96 Å that are parallel in this order have a mean cosine of −0.86, and the Cr–Cr pairs at 9.18 Å that are opposed in this order have a mean cosine of +0.86.", "In a classical Monte Carlo (UppASD) the cooled state orders at 9.8 K, against 172 K in mean field. Since that state isn't the collinear order that was calculated, only the mean-field figure, which is nearly the same for both, is given as a value. Its couplings of over a twentieth of the strongest join the spins only into chains. The Monte Carlo's figure then rests on what little holds the order together, and on the shape of the sample that was simulated, so it isn't given as a value. Whether and where the real crystal orders would also depend on quantum fluctuations and on the anisotropy, which is left out.", "The remaining notes are on the crystal's structure and ground state.", "Its volume ends 6% smaller than in the measured structure from which it began. The calculation leaves out thermal and zero-point expansion."]}, "run_times": {"this_property": ["r²SCAN+rVV10 single point, 14 runs (54 atoms, spin-polarised): from 10 s (18 k-points) to 26 s (16 k-points) on 16 vCPUs (AMD EPYC), summing to 3.4 min.", "UppASD, classical Heisenberg Monte Carlo temperature scan with the model's ground state (2 spins and 14 couplings per cell, supercells of some thousands of spins): 38 s on 16 vCPUs (AMD EPYC).", "Together these used 64 vCPU-minutes."]}}